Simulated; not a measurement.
{"material": "amorphous SiO₂/largely crystalline HfO₂ with an oxide layer of 75% Tb and 25% Y", "family": "dipole layers between amorphous silica and largely crystalline hafnia", "design": {"dopant": "Tb", "codopant": "Y", "share": 25}, "added_cations_1e14_per_cm2": {"Tb": 5.44, "Y": 1.81}, "method": "Learned potentials made this structure. NEP89 quenched the two films, and PET-MAD relaxed them, and then, with every mass set to 25 u, melted the middle of the stack at 5000 K, held it at 3200 K for 4.5 ps, cooled it to 1400 K in 9 ps and then to 100 K, and relaxed it. r²SCAN in our DFT code at 500 eV (PAW, Γ point, dipole correction) then relaxed it for up to 12 steps, towards 0.12 eV/Å. Atoms tagged 0 stayed where the potentials put them, and those tagged 2 moved as one body. The undoped stacks' and crystalline oxides' values were calculated beforehand in our DFT code, with the same PAW files. A threshold shift is the vacuum step of a blank, which is the same stack with a layer of HfO₂, less this stack's. The learned potential is poor for open 4f shells, so it melted Y in place of Tb, and only the DFT relaxation tells the two apart. There Tb is trivalent, with its 4f electrons held in the core, so their levels are left out of the gap.", "check_against_measurements": "This method missed its check: for six elements, differences between mean shifts were 0.32 V off, where 0.25 was allowed and predicting no change gives 0.44. That supports a large change's direction, and not its size. The other quantities are unchecked. No measured shift was compared for Tb. Measured with Y alone, in other stacks: −0.14 V for 0.1 nm of its oxide, and −0.22 V for 0.7 nm (Zheng et al., IEEE Transactions on Electron Devices, 2022).", "limits": "There is no silicon channel, gate metal or fixed charge, and the layer was put at the interface by hand. The potentials have no explicit long-range electrostatics. PET-MAD's energies favour large dipoles more than r²SCAN's do, so it probably exaggerates differences between layers. The slab's free faces can set its gap. The melt's height is fixed by an assumed volume for each oxide, which the added thickness mostly repeats.", "note": "This is one small glass. Its step scatters from glass to glass by 0.6 to 1.2 V, depending on the layer, so only the mean of many is a prediction. A state's shares are as our DFT code divides it among the atoms, and another division would give other shares.", "caution": "Some of these results are doubtful; see the notes after them.", "zero_of_the_shifts": "The blank only adds HfO₂ to HfO₂, which should shift nothing, yet its vacuum step lies 0.26 ± 0.05 V from that of the stack with no layer, for an unknown cause. So the zero of these shifts is unsure by about that much, and those from the blank were mostly more negative than the measured ones.", "threshold_shift_of_all_cells_V": {"mean": -0.45, "standard_error": 0.07, "cells": 126, "mean_from_the_stack_with_no_layer": -0.193}, "r2SCAN": {"vacuum_step_hafnia_less_silica_eV": -1.368, "slab_gap_eV": 3.82, "highest_filled_state_shares": {"Si": 0.01, "O": 0.94, "Hf": 0.0, "Y": 0.0, "Tb": 0.04}, "lowest_empty_state_shares": {"Si": 0.0, "O": 0.38, "Hf": 0.61, "Y": 0.0, "Tb": 0.0}, "threshold_shift_V": -0.564, "largest_force_left_eV_per_angstrom": 0.097, "dopants": {"Tb": {"effective_coordination_number": 5.86, "oxygen_bond_angstrom": 2.301, "share_of_its_oxygens_on_Si": 0.62, "share_of_its_oxygens_on_Hf": 0.42}, "Y": {"effective_coordination_number": 3.71, "oxygen_bond_angstrom": 2.18, "share_of_its_oxygens_on_Si": 0.75, "share_of_its_oxygens_on_Hf": 0.25}}, "Si_O_Si_bridges": 38, "oxygens_on_one_Si": 20, "O_O_bonds": 0}, "structure_from_the_learned_potentials": {"cell_angstrom": [10.5, 10.5, 29.0], "elements": "Si O O O O Si Si O O O Si O Si O O Si Si O Si Si O O O O O O O Si O O Si O O O O O O O Si O Si Si O O Si O Si O O O O Si O O O O Si O O O Si O O Si O O Si O O Si Si Si O Hf Hf O O O O O O O O Hf O Hf O O O O O Hf O Hf O Hf O O O O O Hf Hf O O Hf Hf O O O O O Hf Hf O O O O Hf Hf O O O O Hf Hf O O O O Hf Hf O O Hf Hf O Hf Hf O O O Hf O O O Y O Tb O Tb O O O O O Tb O Tb Y Tb O Tb O", "tags": "00000101101101110010101010110010110000110110010101101101111000011010010022122212111111222121212112212111221211122211112212211211122222211221221111111111111111111111", "positions_angstrom": [[2.89, 8.423, 5.741], [7.888, 6.806, 6.089], [8.286, 2.009, 7.068], [9.665, 8.575, 5.593], [4.387, 8.602, 5.166], [9.872, 7.373, 15.544], [6.776, 9.222, 8.623], [3.634, 2.922, 10.193], [2.487, 9.495, 15.221], [8.072, 8.752, 7.759], [9.872, 7.674, 12.372], [5.894, 6.945, 12.097], [1.938, 3.24, 6.808], [7.247, 0.073, 9.33], [9.507, 2.659, 13.764], [7.882, 4.584, 9.107], [1.843, 8.073, 8.282], [3.144, 2.26, 6.329], [8.255, 2.746, 14.818], [1.388, 6.0, 6.283], [6.085, 2.017, 10.454], [4.971, 0.527, 5.576], [0.347, 6.668, 11.526], [1.742, 9.541, 5.384], [9.857, 7.169, 13.941], [8.966, 5.626, 8.278], [7.201, 5.497, 10.242], [3.216, 4.247, 16.301], [0.643, 9.047, 7.741], [0.4, 2.81, 6.504], [9.984, 2.276, 9.873], [2.182, 4.626, 6.045], [2.874, 7.17, 12.226], [2.815, 5.231, 17.61], [7.006, 9.18, 5.331], [5.868, 2.868, 6.02], [1.496, 6.551, 7.814], [10.315, 5.756, 5.985], [1.892, 6.684, 11.043], [6.514, 8.107, 9.827], [8.16, 8.385, 6.164], [7.346, 1.016, 10.63], [7.703, 9.186, 13.982], [10.125, 0.452, 6.113], [8.85, 5.644, 6.654], [8.401, 7.504, 11.62], [0.329, 9.528, 6.203], [2.039, 7.942, 9.898], [4.987, 1.571, 8.08], [4.123, 10.287, 13.294], [2.24, 5.172, 10.505], [9.874, 1.693, 7.085], [8.972, 1.431, 10.852], [0.873, 7.414, 16.239], [2.157, 7.042, 5.306], [8.996, 3.511, 9.54], [7.024, 6.954, 10.929], [0.856, 2.838, 10.54], [7.199, 3.923, 14.518], [5.635, 9.435, 7.496], [4.702, 1.822, 6.487], [6.578, 3.609, 8.382], [3.113, 8.473, 7.358], [4.026, 9.702, 14.842], [6.902, 3.382, 18.146], [1.97, 3.516, 8.393], [2.198, 3.63, 9.965], [10.328, 1.296, 8.57], [8.047, 4.34, 6.19], [4.621, 1.668, 9.726], [7.188, 3.207, 6.912], [5.518, 9.542, 5.882], [3.451, 1.981, 22.007], [10.45, 0.51, 23.4], [8.797, 7.594, 18.168], [6.946, 1.98, 22.011], [5.195, 4.468, 23.776], [5.201, 6.909, 23.827], [0.185, 0.547, 15.142], [5.202, 9.717, 23.773], [0.036, 3.273, 18.285], [7.224, 0.244, 12.006], [10.379, 0.758, 17.918], [5.365, 7.305, 18.277], [2.46, 0.141, 17.678], [1.653, 1.97, 18.364], [10.447, 4.508, 21.819], [10.445, 7.232, 22.014], [10.456, 9.759, 21.815], [1.473, 1.231, 12.735], [1.703, 9.714, 23.77], [6.755, 4.558, 19.76], [3.448, 4.509, 21.821], [3.457, 4.392, 19.632], [10.448, 1.983, 22.013], [1.649, 7.116, 18.409], [5.285, 8.589, 20.117], [3.448, 7.229, 22.017], [8.696, 4.468, 23.775], [9.311, 8.83, 16.184], [6.953, 7.228, 22.008], [0.92, 9.809, 16.464], [0.11, 4.588, 19.766], [5.002, 5.731, 19.455], [1.702, 1.656, 23.823], [3.451, 0.51, 23.398], [6.874, 10.07, 19.587], [8.694, 6.912, 23.834], [5.212, 3.369, 20.275], [8.697, 8.61, 20.025], [8.683, 3.62, 20.064], [3.454, 9.754, 21.816], [6.949, 5.762, 23.403], [8.697, 3.098, 22.302], [3.503, 2.695, 18.547], [7.69, 1.215, 14.815], [1.74, 8.49, 20.142], [7.237, 0.785, 17.76], [6.947, 0.512, 23.402], [8.698, 8.348, 22.299], [8.798, 6.418, 16.322], [1.696, 4.464, 23.775], [8.702, 9.721, 23.767], [1.679, 3.276, 20.181], [8.716, 2.2, 18.252], [1.698, 8.345, 22.299], [0.198, 8.721, 18.259], [10.19, 6.238, 18.734], [2.175, 2.918, 16.328], [5.196, 1.661, 23.829], [5.198, 3.1, 22.301], [5.201, 8.346, 22.3], [1.692, 6.907, 23.829], [6.949, 9.758, 21.818], [10.444, 5.76, 23.405], [3.331, 9.8, 19.56], [1.67, 0.616, 19.98], [1.699, 3.098, 22.299], [3.446, 5.76, 23.406], [8.657, 0.736, 19.866], [8.696, 1.661, 23.829], [6.95, 4.506, 21.82], [10.4, 10.089, 19.748], [7.382, 6.184, 18.676], [5.051, 0.447, 19.268], [4.811, 8.274, 14.528], [1.065, 2.391, 14.407], [6.953, 8.701, 17.978], [7.221, 9.885, 15.928], [3.457, 8.129, 18.209], [6.986, 4.898, 16.395], [3.918, 0.344, 10.333], [1.873, 5.774, 19.886], [4.775, 3.745, 16.408], [8.763, 3.027, 16.359], [3.01, 4.956, 14.841], [4.217, 6.376, 13.738], [5.568, 6.534, 16.509], [5.17, 1.792, 17.434], [2.432, 10.163, 11.883], [9.186, 0.328, 13.255], [10.451, 9.183, 12.31], [6.039, 9.13, 12.733], [4.986, 0.031, 15.887]]}, "structure_after_r2SCAN": {"cell_angstrom": [10.5, 10.5, 29.0], "elements": "Si O O O O Si Si O O O Si O Si O O Si Si O Si Si O O O O O O O Si O O Si O O O O O O O Si O Si Si O O Si O Si O O O O Si O O O O Si O O O Si O O Si O O Si O O Si Si Si O Hf Hf O O O O O O O O Hf O Hf O O O O O Hf O Hf O Hf O O O O O Hf Hf O O Hf Hf O O O O O Hf Hf O O O O Hf Hf O O O O Hf Hf O O O O Hf Hf O O Hf Hf O Hf Hf O O O Hf O O O Y O Tb O Tb O O O O O Tb O Tb Y Tb O Tb O", "tags": "00000101101101110010101010110010110000110110010101101101111000011010010022122212111111222121212112212111221211122211112212211211122222211221221111111111111111111111", "positions_angstrom": [[2.89, 8.423, 5.741], [7.888, 6.806, 6.089], [8.286, 2.009, 7.068], [9.665, 8.575, 5.593], [4.387, 8.602, 5.166], [9.687, 7.022, 15.228], [6.776, 9.222, 8.623], [3.554, 2.715, 10.213], [2.378, 9.134, 14.948], [8.072, 8.752, 7.759], [9.915, 7.392, 12.115], [5.924, 6.871, 12.046], [1.938, 3.24, 6.808], [7.232, 0.127, 9.218], [9.34, 2.351, 13.498], [7.868, 4.569, 9.075], [1.843, 8.073, 8.282], [3.144, 2.26, 6.329], [8.054, 2.402, 14.499], [1.388, 6.0, 6.283], [6.063, 2.053, 10.406], [4.971, 0.527, 5.576], [0.479, 6.399, 11.38], [1.742, 9.541, 5.384], [9.746, 6.844, 13.64], [8.966, 5.626, 8.278], [7.05, 5.458, 10.116], [3.059, 3.998, 15.958], [0.643, 9.047, 7.741], [0.4, 2.81, 6.504], [9.982, 2.286, 9.878], [2.182, 4.626, 6.045], [2.96, 7.208, 12.172], [2.611, 4.938, 17.288], [7.006, 9.18, 5.331], [5.868, 2.868, 6.02], [1.496, 6.551, 7.814], [10.315, 5.756, 5.985], [2.035, 6.6, 11.005], [6.488, 8.164, 9.874], [8.16, 8.385, 6.164], [7.323, 1.052, 10.531], [7.548, 8.917, 13.521], [10.125, 0.452, 6.113], [8.85, 5.644, 6.654], [8.517, 7.251, 11.3], [0.329, 9.528, 6.203], [2.079, 7.927, 9.889], [4.987, 1.571, 8.08], [3.871, 10.229, 13.086], [2.484, 5.122, 10.461], [9.874, 1.693, 7.085], [8.946, 1.4, 10.783], [0.684, 7.116, 15.921], [2.157, 7.042, 5.306], [8.98, 3.509, 9.54], [7.014, 6.881, 10.863], [0.828, 2.922, 10.543], [7.001, 3.574, 14.164], [5.635, 9.435, 7.496], [4.702, 1.822, 6.487], [6.578, 3.609, 8.382], [3.113, 8.473, 7.358], [3.862, 9.624, 14.608], [6.741, 3.057, 17.806], [1.97, 3.516, 8.393], [2.227, 3.586, 9.958], [10.328, 1.296, 8.57], [8.047, 4.34, 6.19], [4.628, 1.559, 9.719], [7.188, 3.207, 6.912], [5.518, 9.542, 5.882], [3.255, 1.613, 21.62], [10.254, 0.143, 23.014], [8.586, 7.264, 17.785], [6.75, 1.612, 21.625], [4.999, 4.1, 23.39], [5.005, 6.541, 23.441], [0.066, 0.219, 14.849], [5.006, 9.35, 23.387], [-0.154, 2.95, 17.896], [7.134, 0.207, 11.84], [10.172, 0.426, 17.579], [5.147, 6.969, 17.876], [2.242, -0.198, 17.342], [1.445, 1.644, 18.005], [10.251, 4.14, 21.433], [10.249, 6.864, 21.628], [10.259, 9.392, 21.429], [1.126, 0.9, 12.369], [1.507, 9.347, 23.384], [6.556, 4.24, 19.391], [3.252, 4.141, 21.435], [3.247, 4.065, 19.267], [10.252, 1.615, 21.627], [1.445, 6.77, 18.086], [5.106, 8.192, 19.711], [3.252, 6.862, 21.631], [8.5, 4.1, 23.389], [9.056, 8.45, 15.857], [6.757, 6.86, 21.622], [0.754, 9.442, 16.138], [-0.101, 4.246, 19.388], [4.799, 5.386, 19.044], [1.506, 1.288, 23.437], [3.255, 0.142, 23.012], [6.684, 9.708, 19.208], [8.498, 6.544, 23.448], [5.026, 3.029, 19.875], [8.472, 8.265, 19.637], [8.49, 3.276, 19.696], [3.258, 9.386, 21.43], [6.753, 5.394, 23.017], [8.501, 2.73, 21.916], [3.268, 2.368, 18.204], [7.524, 0.873, 14.528], [1.569, 8.129, 19.774], [7.065, 0.412, 17.446], [6.751, 0.145, 23.016], [8.502, 7.98, 21.913], [8.651, 6.014, 15.97], [1.5, 4.096, 23.389], [8.506, 9.353, 23.381], [1.461, 2.926, 19.806], [8.529, 1.843, 17.901], [1.502, 7.978, 21.913], [-0.006, 8.392, 17.923], [9.973, 5.92, 18.4], [2.017, 2.681, 15.935], [5.0, 1.293, 23.443], [5.001, 2.732, 21.915], [5.005, 7.978, 21.914], [1.496, 6.539, 23.443], [6.753, 9.39, 21.432], [10.248, 5.392, 23.019], [3.124, 9.466, 19.179], [1.466, 0.275, 19.626], [1.503, 2.73, 21.913], [3.249, 5.392, 23.02], [8.462, 0.399, 19.552], [8.5, 1.293, 23.442], [6.754, 4.138, 21.434], [10.188, 9.768, 19.388], [7.142, 5.85, 18.247], [4.848, 0.091, 18.97], [4.931, 8.376, 14.362], [0.886, 2.088, 14.063], [6.72, 8.343, 17.578], [6.9, 9.496, 15.478], [3.255, 7.798, 17.815], [6.811, 4.545, 16.051], [4.081, 0.147, 10.298], [1.655, 5.423, 19.552], [4.613, 3.512, 16.158], [8.536, 2.713, 16.039], [2.96, 4.808, 14.556], [4.35, 6.305, 13.8], [5.336, 6.262, 16.005], [5.044, 1.561, 17.204], [2.259, 9.874, 11.66], [9.112, 0.007, 12.971], [10.501, 8.888, 12.078], [5.755, 9.149, 12.289], [4.721, 0.02, 15.648]]}, "notes_on_the_results": {"known_limit": "Where our DFT code holds a lanthanide's 4f shell in the core, it uses pslibrary's PAW files with an added f projector. That projector was set by agreement with VASP, so a repeat in VASP isn't wholly independent. "}, "run_times": ["melt and quench of 2 cells with the learned potential PET-MAD, 64 runs (164 atoms): 2,499 to 4,549 s each on 4 vCPUs (AMD EPYC, Intel Xeon).", "r²SCAN relaxation in our DFT code, 127 runs (164 atoms): 147 to 1,082 s each on 16 vCPUs (AMD EPYC, Intel Xeon).", "HSE06 single point in our DFT code, 4 runs (164 atoms): 562 to 1,181 s each on 16 vCPUs (AMD EPYC, Intel Xeon)."]}